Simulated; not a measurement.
{"formula": "V2RhIr3", "space_group": "Cmmm", "property": "optical response and colour of a metal", "method": {"name": "r²SCAN", "program": "dft", "known_error": "In our tests on 21 metals, its reflectance near 633 nm missed the measured one by 4 percentage points in the median, but by 19 to 28 in copper, TiN and AuAl₂, and in an earlier test by 38 in VN."}, "notes": ["The spectrum is that of independent particles, without local fields or spin–orbit coupling. The free electrons' damping isn't calculated, but taken as 0.1 eV. The transitions between bands are smeared by 0.1 eV, and their lifetimes, which would smooth peaks and dips, are left out.", "A reflectance is a flat surface's at normal incidence, and the colour is that of its mirror reflection in daylight. They and ε are means over polarisations. The film is free-standing and has that mean ε, and the sunlight is AM1.5G. The sphere is far smaller than the wavelength, and a value for a range is a mean over photon energy.", "These are the figures of the magnetic order that is given, and can change much with that order. The plasma energy and colour can be far off if the moments are false.", "The lowest plasmon is taken as the first energy at which ε₁ rises through zero with an ε₂ under 2, or under 5 if that zero is sharp. The strongest peak of energy loss can lie far higher. Over 8 eV ε₁ often grazes zero, so the plasmon can be many eV wide, and another zero could have counted. Its energy hasn't been tested against measurement.", "The remaining notes are on the crystal's structure and ground state.", "r²SCAN can give a metal moments that are too large, or that the real one lacks, and can choose the wrong order."], "structure": {"cell": {"a": 3.832, "b": 11.553, "c": 3.721}, "sites": [["V", "4i", 0, 0.3386, 0], ["Rh", "2a", 0, 0, 0], ["Ir", "2c", 0.5, 0, 0.5], ["Ir", "4j", 0, 0.1675, 0.5]], "relaxed_in": "r²SCAN", "starting_structure": "a calculated one from the Alexandria database"}, "values": {"unscreened_plasma_energy_of_free_electrons_eV": 4.54, "least_unscreened_plasma_energy_over_polarisations_eV": 3.93, "polarisation_of_plasmon_and_onset": "along a", "lowest_plasmon_eV": 12.47, "interband_onset_eV": null, "reflectance_percent": {"450 nm": 69, "550 nm": 67, "633 nm": 67, "650 nm": 66}, "permittivity_at_633_nm": {"ε1": 1.7, "ε2": 50}, "interband_ε2": {"0.5 eV": 95, "0.75 eV": 66, "1 eV": 60, "1.25 eV": 55, "1.5 eV": 49, "2 eV": 49, "3 eV": 29, "5 eV": 9.0}, "colour_CIELAB": {"L*": 86, "a*": 0, "b*": -1, "C*": 1}, "sunlight_absorbed_by_an_opaque_piece_percent": 32, "daylight_through_a_10_nm_film_percent": 8, "width_of_hyperbolic_range_eV": 0.0, "absorption_of_a_small_sphere_in_water_um2_per_um3": {"400 to 700 nm": 6.4, "700 to 1350 nm": 2.6}, "mean_interband_ε2_from_800_to_2500_nm": 61}, "ground_state": {"method": "r²SCAN", "program": "dft", "energy_above_hull_meV_per_atom": 25, "magnetic_order": "ferromagnetic"}, "notes_on_the_results": {"notes": ["The free electrons' plasma energy is 4.54 eV (5.1 along a, 3.9 along b and 4.5 along c). The plasmon is given for light polarised along a, where the crystal conducts best. That polarisation's ε₁ first rises through zero at 1.02 eV, but with an ε₂ of 56 that is too damped to count as a plasmon. The lowest zero that is sharp, or has little loss, is the plasmon at 12.47 eV.", "For light polarised along a, the ε₂ of the transitions between bands is already over 1 at 0.3 eV, the lowest energy that is looked at, so no onset is given. A clear window, in which it stays under 1 just above the plasmon, is looked for only where the plasmon lies under 5 eV.", "At 633 nm, by axis, ε is 4.4 + 45i along a, −0.57 + 47i along b and 1.4 + 58i along c. Depending on the polarisation, it reflects 64% along a, 67% along b and 69% along c, a contrast of 4 points by the unrounded values.", "The absorption of a small sphere of it in water has no strong, clear peak between 0.5 and 5 eV, but rises to 46 μm² per μm³ by 5 eV. The sphere's plasmon needs ε₁ near −3.5 and a small ε₂.", "From 1.76 eV to 2.19 eV, ε₁ is negative for one polarisation and positive for another, and that is the widest of several such stretches. But to count as hyperbolic it has to be larger in size than ε₂ in both, and no such range is 0.05 eV wide. Within that stretch it comes nearest at 2.06 eV, where ε is 2.7 + 45i along a, −1.1 + 46i along b and −3.1 + 54i along c."]}, "run_times": {"this_property": ["r²SCAN single point with independent-particle optics (6 atoms, 1,080 k-points, 540-point k-mesh for the optics, 107 bands, k·p interpolation between the k-points, spin-polarised): 3.2 min on 4 vCPUs (Intel Xeon)."]}}